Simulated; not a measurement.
{"material": "amorphous Al₆₀B₄₀ oxide", "nominal_atomic_percent": {"Al": 24.0, "B": 16.0, "O": 60.0}, "how_its_cells_were_made": "The learned potential PET-MAD-S 1.6 cooled 6 melts of about 100 atoms (starting temperature 3000 to 3700 K) at 83 to 100 K/ps, with its pressure corrected to DFT's, to 45% of their starting temperature, and then to 300 K in a few ps. VASP, in r²SCAN+rVV10 without spin, then relaxed each glass's atoms and volume at 0 K. Springs kept the hot anions from pairing. So fast a quench leaves more disorder than a real glass has, and the composition may really crystallise or unmix.", "cell": "Number 1 of 6. One cell's values scatter about the glass's.", "atoms_in_the_cell": {"Al": 24, "B": 16, "O": 60}, "structure": {"method": "A learned potential's quench, last relaxed in r²SCAN+rVV10 by our DFT code.", "cubic_cell_side_angstrom": 10.412, "positions_angstrom": {"Al": [[5.34, 1.9, 8.49], [9.2, 6.13, 3.42], [3.23, 9.35, 9.08], [0.3, 2.64, 6.87], [1.98, 10.29, 6.13], [3.9, 3.98, 9.07], [9.57, 4.01, 9.12], [6.63, 5.11, 8.15], [3.36, 2.66, 6.22], [0.35, 7.02, 0.34], [0.68, 1.4, 1.7], [5.82, 10.15, 2.83], [8.8, 3.16, 4.27], [4.33, 7.89, 3.64], [5.95, 2.71, 4.88], [9.51, 0.14, 5.43], [2.69, 6.13, 1.98], [6.99, 6.68, 5.26], [1.77, 5.12, 7.04], [4.6, 5.45, 5.65], [9.43, 5.06, 6.59], [0.9, 8.75, 3.29], [7.13, 9.72, 9.32], [0.39, 7.65, 5.58]], "B": [[2.83, 6.53, 9.44], [8.38, 8.62, 6.92], [6.36, 7.22, 10.2], [6.78, 7.41, 2.3], [10.36, 1.26, 9.36], [6.31, 2.64, 1.03], [1.57, 9.42, 1.16], [4.29, 0.5, 4.56], [9.39, 5.15, 0.63], [8.95, 0.35, 3.18], [8.01, 0.78, 1.36], [4.9, 0.72, 0.26], [4.64, 4.44, 1.29], [7.01, 0.93, 6.92], [0.7, 4.03, 2.85], [9.79, 9.11, 8.94]], "O": [[2.26, 9.57, 0.07], [8.0, 0.32, 6.31], [6.07, 8.48, 9.8], [2.64, 9.88, 7.59], [7.33, 8.05, 6.36], [5.64, 3.73, 8.59], [2.78, 5.31, 8.68], [8.35, 4.82, 8.02], [0.65, 1.71, 10.41], [7.89, 0.1, 0.19], [6.14, 1.91, 6.49], [2.77, 7.63, 2.95], [9.63, 8.82, 6.3], [9.76, 9.75, 3.8], [3.32, 1.01, 5.4], [7.54, 6.96, 3.36], [9.46, 3.39, 5.88], [7.58, 10.35, 2.69], [3.76, 3.97, 0.36], [6.15, 5.54, 6.51], [1.82, 3.37, 6.21], [10.3, 10.35, 8.99], [3.67, 2.51, 7.98], [0.37, 4.23, 7.82], [8.6, 5.88, 5.22], [0.53, 0.94, 6.19], [7.36, 2.03, 1.57], [8.72, 4.02, 0.35], [2.17, 6.55, 0.28], [9.77, 2.2, 8.51], [6.64, 0.63, 8.23], [5.59, 1.94, 10.4], [1.5, 5.05, 2.54], [10.32, 7.99, 9.38], [8.45, 8.96, 8.32], [4.86, 0.22, 1.48], [0.08, 7.25, 3.91], [6.16, 6.15, 9.42], [3.42, 7.6, 8.95], [5.84, 3.8, 1.53], [3.03, 5.83, 6.1], [4.33, 5.55, 2.02], [1.01, 2.72, 2.73], [4.51, 3.64, 5.31], [0.43, 6.25, 6.57], [7.17, 3.61, 4.2], [9.41, 0.83, 1.89], [10.33, 5.43, 10.02], [0.68, 8.38, 1.49], [6.95, 6.99, 1.04], [4.4, 9.62, 4.16], [5.75, 8.33, 2.6], [9.49, 6.18, 1.56], [9.81, 4.34, 3.36], [1.56, 10.32, 2.25], [1.53, 8.97, 5.06], [5.32, 1.25, 4.02], [8.95, 1.41, 4.18], [4.44, 0.28, 9.46], [5.21, 6.77, 4.65]]}}, "density": {"method": "The volume that VASP's r²SCAN+rVV10 gave after the learned potential's quench.", "known_error": "It was 4% from the measured density (root mean square) in 45 oxide glasses and dense films.", "g_per_cm3": 2.62}, "thermal_conductivity": {"method": "Calculated by the harmonic theory of Allen and Feldman, in r²SCAN+rVV10 without spin, by our plane-wave PAW DFT code. That relaxed the cell's atoms again at its volume, to 0.003 eV/Å, and found its force constants by perturbation theory, at 500 eV and Γ. They were interpolated to 4×4×4 wavevectors, with the long-ranged forces of the Born charges. A mode's diffusivity sums its couplings to the others by the heat flux, and we gave that sum's delta function a Gaussian's standard deviation of 1.7 meV, which is four spacings of the lower half of the modes. The modes have Bose–Einstein statistics, and the structure is frozen at every temperature. Anharmonicity, the long free paths of sound waves, any electrons' heat and a film's interfaces are left out.", "known_error": "It usually reads low, and it failed its check on films. For about 55 bulk oxide glasses at room temperature, it gave a median 0.8 of the measured value, and 0.65 to 1.1 for eight in ten. About a quarter of those were measured as diffusivities, which we multiplied by our own heat capacities. For 19 oxide and nitride films the median was 0.8 too, but that range was 0.5 to 1.6, and it predicted the changes between one laboratory's films no better than assuming none. In–Zn and In–Ga–Zn oxides read 0.45 to 0.75, and no oxide of Hf or Zr could be checked. Other temperatures are nearly unchecked, and the cold values can be much lower still, as Si₃N₄'s was at 100 K.", "at_300_k_w_per_m_k": 1.05, "along_x_y_and_z_at_300_k_w_per_m_k": [0.979, 1.13, 1.04], "by_temperature_w_per_m_k": {"100 K": 0.463, "150 K": 0.684, "200 K": 0.846, "250 K": 0.964, "300 K": 1.05, "400 K": 1.16, "500 K": 1.23, "600 K": 1.27}}, "dielectric_response": {"method": "Perturbation theory in r²SCAN+rVV10 by our DFT code, on a shifted 2×2×2 mesh, with the ions' part from the harmonic modes at Γ. One soft mode can dominate that part in a cell.", "known_error": "These weren't themselves checked against measurements. In 356 oxide cells both constants were a median 2% above those of a method in VASP, whose static constant erred by about 25% against measured oxides. That one was 1.6 to 1.8 times too high for five of nine films with much La or Zr, and only 0.4 to 0.6 of the four highest measured constants, those of Nb₂O₅, SrTa₂O₆, LaLuO₃ and a bismuth borate.", "electronic_dielectric_constant": 2.53, "static_dielectric_constant": 5.97, "mean_born_charges_e": {"Al": 2.76, "B": 2.2, "O": -1.69}}, "run_times": ["r²SCAN+rVV10 relaxation, perturbation theory with a field and Allen–Feldman sums in our DFT code (100 atoms): 333 s on 16 vCPUs (AMD EPYC)."]}